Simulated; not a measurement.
{"formula": "AlP", "space_group": "F-43m", "property": "relaxed structure and ground state", "method": {"name": "vdW-DF3-opt2", "program": "VASP 6.6.1", "in_general": "The crystal is relaxed with density functional theory in VASP, a plane-wave PAW code, using vdW-DF3-opt2, a nonlocal van der Waals functional, with spin. DFT starts from a learned potential's guess (PET-MAD or PET-OMat) where that lies near the starting structure, and from the starting structure too where the guess goes far. A few collinear magnetic orders are tried wherever a moment survives, and the relaxation keeps the starting symmetry unless such an order lowers it. All this is at 0 K, for perfectly ordered crystals, without zero-point energy, spin–orbit coupling or a Hubbard U. VASP gives the energies, forces and stresses, and our own optimiser moves the atoms and the cell, with the stress corrected for the finite cutoff."}, "values": {"volume_Å3_per_atom": 20.64, "density_g_per_cm3": 2.33, "formation_energy_eV_per_atom": -0.661, "band_gap_eV": 1.58, "least_direct_gap_eV": 3.15, "magnetic_order": "none"}, "structure": {"cell": {"a": 5.486}, "sites": [["Al", "4a", 0, 0, 0], ["P", "4c", 0.25, 0.25, 0.25]], "relaxed_in": "vdW-DF3-opt2", "starting_structure": "a measured one from the Crystallography Open Database", "before_relaxation": {"space_group": "F-43m", "cell": {"a": 5.451}, "sites": [["Al", "4a", 0, 0, 0], ["P", "4c", 0.25, 0.25, 0.25]]}}, "measured": ["Measured at an unlisted temperature: a = 5.451 Å (Wyckoff, Crystal Structures, volume 1, 1963; COD 9008831). That cell is probably in the old kX units, and so may be 0.2% too short. The relaxed volume is 1.9% larger."], "notes_on_the_results": {"notes": ["Relaxed AlP: space group F-43m, 2 atoms in the primitive cell, 20.64 Å³ per atom, 2.33 g/cm³", "Neighbours: Al has 4 P at 2.38 Å [AlP₄ tetrahedron]. P has 4 Al at 2.38 Å. The shortest Al–Al distance is 3.88 Å.", "Formation energy: −0.661 eV per atom, from fcc Al (space group Fm-3m) and black P (space group Cmce; measured enthalpies start from red P or else from white P, which lies higher).", "Magnetism: no moments survive from a start with parallel spins.", "Band gap (vdW-DF3-opt2): 1.58 eV, indirect, from Γ to X. The least direct gap is 3.15 eV, at Γ."]}, "run_times": {"this_calculation": ["The learned potential PET-MAD, first guess at the structure, which DFT may not use (2 atoms): 13 s on 4 vCPUs (AMD EPYC).", "VASP, vdW-DF3-opt2 single point, 2 runs (2 atoms): 7 s (5×5×5 k-mesh, spin-polarised, light settings) and 7 s (8×8×8 k-mesh) on 16 vCPUs (AMD EPYC).", "The learned potential PET-OMat, finite-difference Hessian to precondition DFT's relaxation (2 atoms): 9 s on 4 vCPUs (AMD EPYC).", "VASP, vdW-DF3-opt2 relaxation (2 atoms, 5×5×5 k-mesh, 3 steps): 15 s on 16 vCPUs (AMD EPYC).", "VASP, vdW-DF3-opt2 single point with band energies (2 atoms, 6×6×6 k-mesh, bands at 110 k-points): 20 s on 16 vCPUs (Intel Xeon).", "Together these used 15 vCPU-minutes."]}}